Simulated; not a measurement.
{"subject": "A step of wet etching: the Si–Si bond of Si(SiH₃)₂(OH)–SiH₃, attacked in water by water, helped by H₃PO₄, with 3 further water molecules", "context": "The cluster is a free molecule that stands for one site of silicon, with no lattice to hold it. The etchant is met in hot phosphoric acid. Clusters and etchants are crossed systematically, so this needn't be a workable etch, and one step's rate isn't a film's etch rate.", "cluster_smiles": "O[Si:1]([SiH3])([SiH3])[SiH3:2]", "etchant_smiles": "[OH2:3].OP(O)(O)=O", "numbered_atoms": "1 is the centre, 2 leaves it, and 3 or an atom like it attacks. Protons on N, O, S and halogens are free to move, so the names are of the starting forms.", "total_charge": 0, "method": {"search": "A learned potential (OrbMol-v2), with a correction for the solvent that we fitted to DFT, searched at random for the complexes, intermediates and saddles, with protons passing directly or by way of the other molecules. It kept only paths on which the named etchant breaks the named bond, though a water may bind the centre too, and which leave the cluster's other bonds whole. So an attack by another of the molecules, on another bond or on a capping group may be faster. Most of that search ran on a quicker network that we taught to copy the potential, which then refined the lowest. All structures are closed shells, so no path by way of radicals, or of the solid's own electrons and holes, was searched.", "structures_and_vibrations": "B3LYP-D4 in PySCF, in a C-PCM continuum of water with SMD's radii (but at least 2 Å for metals), then converged the lowest candidates, followed each saddle downhill to both its ends by relaxations in short steps, and gave the vibrations, by differences of its forces. Its basis is def2-SVP on H to F, and def2-TZVP on heavier atoms without the main groups' f functions, with diffuse functions on N, chalcogens and halogens. Every structure, vibration and energy here is from DFT or beyond. ", "energies": "Final energies are single points by PySCF, in the def2-TZVPD basis with density fitting, in SMD's continuum of water at 25 °C, with SMD18's radii for Br and I and at least 2 Å for each metal. Elements past Kr have def2's scalar-relativistic core potentials, and there is no other relativity, no spin–orbit coupling and no counterpoise correction. The second continuum is C-PCM, with 1.2 times the van der Waals radii (1.32 Å for H, and at least 2.4 Å for metals) and no surface tensions. The values in a vacuum are on the same structures. There most ions with two or more negative charges don't bind their last electrons, which only the basis holds in. CCSD(T) is a composite estimate of its basis limit in a vacuum, with ωB97M-V's solvation energy added: Hartree–Fock in quadruple zeta, MP2's correlation extrapolated from triple and quadruple zeta (both by PySCF), and Psi4's DLPNO-CCSD(T) less its local MP2 in triple zeta, with its normal cut-offs, but for a tight one on pairs and looser ones on triples. The bases are jun-cc-pV(n+d)Z for H, B to F and Al to Cl, cc-pwCVnZ for the d block, and aug-cc-pwCVnZ less its highest diffuse shell for the heavier p block, with core potentials from Cu on. The d block's outer cores and the heavier p block's d shells are correlated, and other cores are frozen. On 14 small reactions of ours, the local approximation was 0.014 eV (0.6% of their mean size) from canonical CCSD(T) on average, and at most 0.04 eV (3%), and bound every complex a little too weakly.", "charges_and_bond_orders": "Charges, Wiberg's bond orders (both in intrinsic atomic orbitals) and frontier levels are ωB97M-V's in SMD. Atoms are numbered by their lines in that point's own structure, and angles are in degrees.", "free_energies": "A free energy adds to each method's energy the zero-point and thermal terms of a rigid rotor and harmonic oscillator, with Grimme's free-rotor entropy for soft modes, at 1 mol/L. Each state is the lowest arrangement that was found for it, with no symmetry number or entropy of conformers, so values are for one bond. Changes of conformer and of hydrogen bonds, the moves of protons away from an intermediate's centre or within the reactants' and products' complexes, and a metal's uptake of water are all taken to be fast.", "barriers_and_rates": "The barrier is the largest rise in free energy along the path, from the separate reactants, their complex, or any intermediate that is reached before that rise's top. B3LYP-D4, with estimated thermal terms, judges which minima off the path are so reached. But where such a minimum seemed deep enough to raise the barrier, and its way in lay within about 30 kJ/mol of that top, ωB97M-V at 25 °C settles it for all methods. Every method's barrier is along the path that is lowest by ωB97M-V, which needn't be its own lowest. Rates are Eyring's, with no tunnelling or recrossing. The continuum is that of pure water at 25 °C at every temperature, which is a rough stand-in for a hot or concentrated bath, and its own entropy is counted in the energy. Bringing molecules together costs a gas's entropy here, so a barrier from the separate reactants probably grows too fast with temperature, by roughly 15 kJ/mol in 100 K, and these rates give no reliable activation energy."}, "known_errors": "These calculations missed their check against measurements, in every method. On 31 measured rates of molecules in water, ωB97M-V's barriers are 13 kJ/mol (17%) off on average, which is over a hundredfold in rate. It orders 49 of 53 clearly different pairs of molecules' rates rightly, but its differences are about as far off as the measured ones are large. Against 19 etch rates of Si, Ge and their compounds, each taken as one site's barrier, it's 27 kJ/mol (30%) off, and orders only 16 of 21 clear pairs rightly, so it doesn't predict selectivities. Its 22 activation energies are 30 kJ/mol (51%) too low on average. No molecule tested an oxidation, fluoride's attack on Si, or any bond of Si or Ge but Si–O, and nothing tested HfO₂, ZrO₂, a low-k film or any III–V compound but AlN. For Si–Si and Si–H bonds, ωB97M-V's barriers are 4 kJ/mol (5%) off on average against five etch rates of silicon, in baths with no oxidant. Water's own path also runs in such a bath, so a barrier above water's doesn't mean that this etchant slows the step. In our own tests, three new searches in place of the one, with an earlier and less thorough way of following them up, moved 102 barriers by 4 kJ/mol (6%) on average, 13 of them by over 10, and by at most 26. Converging and vibrating the structures again in a triple-zeta basis on every atom moved 21 smaller cases' barriers by 1.2 kJ/mol (1.4%) on average, and by at most 4. The forces leave out the grid's response. Adding it, on a finer grid, moved 34 structures' free energies by 0.3 kJ/mol on average (0.4% of a typical barrier), and by at most 3.", "separate_reactants": {"about": "The zero of every level is the cluster alone at 1 mol/L, and the etchant together with its waters at 1 mol/L, each in the continuum.", "cluster": {"centre": "Si2", "centre's_charge": 0.52, "centre's_neighbours": [{"atoms": "Si2–Si5", "group": "SiH₃, which leaves", "length_ang": 2.355, "bond_order": 0.95, "charge": 0.36}, {"atoms": "Si2–O1", "group": "OH", "length_ang": 1.682, "bond_order": 0.74, "charge": -0.9, "hydrogen_bonds_accepted": 0, "angle_from_the_leaving_atom": 111}, {"atoms": "Si2–Si3", "group": "SiH₃", "length_ang": 2.348, "bond_order": 0.97, "charge": 0.39, "angle_from_the_leaving_atom": 110}, {"atoms": "Si2–Si4", "group": "SiH₃", "length_ang": 2.355, "bond_order": 0.95, "charge": 0.36, "angle_from_the_leaving_atom": 109}], "highest_filled_eV": -9.275, "lowest_empty_eV": 0.667}, "etchant_with_its_waters": {"molecules": "H₃PO₄ + 4 H₂O", "highest_filled_eV": -11.133}}, "mechanism": "direct: no adduct of the new group was found to lie on the path", "lowest_path_found": [{"point": "the reactants' complex", "molecules": "Si₄H₁₀O + H₃PO₄ + 4 H₂O", "free_energy_at_25_C_kJ_per_mol": {"ωB97M-V": 14.6, "PBE0-D3(BJ)": 7.1, "r²SCAN-D4": 9.8, "LC-ωPBE-D3(BJ)": 9.8, "ωB97M-V in C-PCM": 17.1}, "energy_without_thermal_terms_by_ωB97M-V_kJ_per_mol": -40.8, "centre": "Si2", "centre's_charge": 0.49, "centre's_neighbours": [{"atoms": "Si2–Si5", "group": "SiH₃, which leaves", "length_ang": 2.351, "bond_order": 0.96, "charge": 0.38}, {"atoms": "Si2–O1", "group": "OH", "length_ang": 1.682, "bond_order": 0.72, "charge": -0.86, "hydrogen_bonds_accepted": 1, "angle_from_the_leaving_atom": 108}, {"atoms": "Si2–Si3", "group": "SiH₃", "length_ang": 2.353, "bond_order": 0.97, "charge": 0.37, "angle_from_the_leaving_atom": 110}, {"atoms": "Si2–Si4", "group": "SiH₃", "length_ang": 2.355, "bond_order": 0.96, "charge": 0.36, "angle_from_the_leaving_atom": 108}], "imaginary_modes_counted_as_real_per_cm": ["130i", "13i"]}, {"point": "saddle 1", "what": "Between the two ends of its descents, Si2–O12 forms, Si2–Si5 breaks, H15 moves from O1 to Si5, H27 moves from O12 to O7 and H28 moves from O9 to O1.", "unstable_mode_per_cm": "48i", "that_mode_mostly_changes": ["Si2–Si5", "Si5–H15"], "free_energy_at_25_C_kJ_per_mol": {"ωB97M-V": 124.7, "PBE0-D3(BJ)": 120.1, "r²SCAN-D4": 118.9, "LC-ωPBE-D3(BJ)": 135.8, "ωB97M-V in C-PCM": 129.4}, "energy_without_thermal_terms_by_ωB97M-V_kJ_per_mol": 66.3, "centre": "Si2", "centre's_charge": 1.01, "centre's_neighbours": [{"atoms": "Si2–Si5", "group": "SiH₃, which leaves", "length_ang": 3.615, "bond_order": 0.09, "charge": -0.23}, {"atoms": "Si2–O1", "group": "OH", "length_ang": 1.683, "bond_order": 0.69, "charge": -0.85, "hydrogen_bonds_accepted": 2, "angle_from_the_leaving_atom": 63}, {"atoms": "Si2–Si3", "group": "SiH₃", "length_ang": 2.358, "bond_order": 0.93, "charge": 0.34, "angle_from_the_leaving_atom": 84}, {"atoms": "Si2–Si4", "group": "SiH₃", "length_ang": 2.354, "bond_order": 0.94, "charge": 0.34, "angle_from_the_leaving_atom": 75}, {"atoms": "Si2–O12", "group": "OH", "length_ang": 1.702, "bond_order": 0.67, "charge": -0.83, "hydrogen_bonds_accepted": 2, "angle_from_the_leaving_atom": 161}], "other_changing_bonds": [{"atoms": "O1–H15", "length_ang": 1.03, "bond_order": 0.65}, {"atoms": "Si5–H15", "length_ang": 2.242, "bond_order": 0.19}]}, {"point": "the products' complex", "molecules": "Si₃H₈O₂ + H₃PO₄ + SiH₄ + 3 H₂O", "free_energy_at_25_C_kJ_per_mol": {"ωB97M-V": -62.7, "PBE0-D3(BJ)": -46.7, "r²SCAN-D4": -57.9, "LC-ωPBE-D3(BJ)": -53.6, "ωB97M-V in C-PCM": -66.3}, "energy_without_thermal_terms_by_ωB97M-V_kJ_per_mol": -114.0, "centre": "Si2", "centre's_charge": 1.06, "centre's_neighbours": [{"atoms": "Si2–Si5", "group": "SiH₄, which leaves", "length_ang": 4.17, "bond_order": 0, "charge": 0.57}, {"atoms": "Si2–O1", "group": "OH", "length_ang": 1.652, "bond_order": 0.78, "charge": -0.87, "hydrogen_bonds_accepted": 1}, {"atoms": "Si2–Si3", "group": "SiH₃", "length_ang": 2.36, "bond_order": 0.92, "charge": 0.32}, {"atoms": "Si2–Si4", "group": "SiH₃", "length_ang": 2.353, "bond_order": 0.94, "charge": 0.35}, {"atoms": "Si2–O12", "group": "OH", "length_ang": 1.686, "bond_order": 0.68, "charge": -0.86, "hydrogen_bonds_accepted": 1}]}], "barrier": {"at_25_C_kJ_per_mol": {"ωB97M-V": 124.7, "PBE0-D3(BJ)": 120.1, "r²SCAN-D4": 118.9, "LC-ωPBE-D3(BJ)": 135.8, "ωB97M-V in C-PCM": 129.4}, "range_over_the_methods_kJ_per_mol": 16.9, "that_range_as_percent_of_ωB97M-V's_barrier": 14, "by_ωB97M-V_it_runs": "from the separate reactants to saddle 1", "its_parts_by_ωB97M-V_kJ_per_mol": {"energy_in_a_vacuum": 73.1, "the_continuum": -6.8, "zero_point_energy": 1.1, "thermal_enthalpy": -2.8, "minus_T_times_entropy": 60.1}, "the_same_rise_by_the_structures'_B3LYP-D4_kJ_per_mol": 125.0}, "rates": [{"celsius": 25, "barrier_by_ωB97M-V_kJ_per_mol": 124.7, "log10_of_the_rate_per_second_with_1_mol_per_L_of_etchant": {"ωB97M-V": -9.0, "PBE0-D3(BJ)": -8.3, "r²SCAN-D4": -8.0, "LC-ωPBE-D3(BJ)": -11.0, "ωB97M-V in C-PCM": -9.9}, "log10_of_the_dilute_rate_constant_from_the_separate_reactants_by_ωB97M-V_L_per_mol_s": -9.0}, {"celsius": 80, "barrier_by_ωB97M-V_kJ_per_mol": 136.3, "log10_of_the_rate_per_second_with_1_mol_per_L_of_etchant": {"ωB97M-V": -7.3, "PBE0-D3(BJ)": -6.6, "r²SCAN-D4": -6.4, "LC-ωPBE-D3(BJ)": -8.9, "ωB97M-V in C-PCM": -8.0}}, {"celsius": 160, "barrier_by_ωB97M-V_kJ_per_mol": 153.4, "log10_of_the_rate_per_second_with_1_mol_per_L_of_etchant": {"ωB97M-V": -5.5, "PBE0-D3(BJ)": -5.0, "r²SCAN-D4": -4.8, "LC-ωPBE-D3(BJ)": -6.9, "ωB97M-V in C-PCM": -6.1}}], "another_path": {"mechanism": "associative: the centre takes a new group, and the bond breaks afterwards", "points": ["the reactants' complex", {"point": "saddle 2", "what": "Between the two ends of its descents, Si2–O12 forms, H26 moves from O12 to O6 and H34 moves from O6 to O14.", "unstable_mode_per_cm": "479i", "that_mode_mostly_changes": ["O6–H34", "O14–H34"], "free_energy_at_25_C_kJ_per_mol": {"ωB97M-V": 90.9, "PBE0-D3(BJ)": 81.3, "r²SCAN-D4": 73.9, "LC-ωPBE-D3(BJ)": 89.5, "ωB97M-V in C-PCM": 102.1}, "energy_without_thermal_terms_by_ωB97M-V_kJ_per_mol": 33.5, "note": "By ωB97M-V, with the thermal terms, it lies under a neighbouring minimum, and so is no barrier from that side.", "centre": "Si2", "centre's_charge": 0.68, "centre's_neighbours": [{"atoms": "Si2–Si5", "group": "SiH₃, which leaves", "length_ang": 2.483, "bond_order": 0.8, "charge": 0.17}, {"atoms": "Si2–O1", "group": "OH", "length_ang": 1.739, "bond_order": 0.62, "charge": -0.82, "hydrogen_bonds_accepted": 2, "angle_from_the_leaving_atom": 91}, {"atoms": "Si2–Si3", "group": "SiH₃", "length_ang": 2.355, "bond_order": 0.94, "charge": 0.33, "angle_from_the_leaving_atom": 92}, {"atoms": "Si2–Si4", "group": "SiH₃", "length_ang": 2.356, "bond_order": 0.94, "charge": 0.32, "angle_from_the_leaving_atom": 90}, {"atoms": "Si2–O12", "group": "OH", "length_ang": 1.917, "bond_order": 0.37, "charge": -0.81, "hydrogen_bonds_accepted": 2, "angle_from_the_leaving_atom": 173}], "other_changing_bonds": [{"atoms": "O6–H34", "length_ang": 1.246, "bond_order": 0.39}, {"atoms": "O12–H26", "length_ang": 1.623, "bond_order": 0.15}, {"atoms": "O14–H34", "length_ang": 1.179, "bond_order": 0.45}]}, {"point": "intermediate 1", "what": "an adduct", "molecules": "Si₄H₁₁O₂⁻ + H₃PO₄ + H₃O⁺ + 2 H₂O", "free_energy_at_25_C_kJ_per_mol": {"ωB97M-V": 96.1, "PBE0-D3(BJ)": 87.4, "r²SCAN-D4": 83.3, "LC-ωPBE-D3(BJ)": 96.0, "ωB97M-V in C-PCM": 104.6}, "energy_without_thermal_terms_by_ωB97M-V_kJ_per_mol": 31.4, "centre": "Si2", "centre's_charge": 0.66, "centre's_neighbours": [{"atoms": "Si2–Si5", "group": "SiH₃, which leaves", "length_ang": 2.476, "bond_order": 0.81, "charge": 0.18}, {"atoms": "Si2–O1", "group": "OH", "length_ang": 1.744, "bond_order": 0.62, "charge": -0.81, "hydrogen_bonds_accepted": 2, "angle_from_the_leaving_atom": 92}, {"atoms": "Si2–Si3", "group": "SiH₃", "length_ang": 2.356, "bond_order": 0.94, "charge": 0.33, "angle_from_the_leaving_atom": 93}, {"atoms": "Si2–Si4", "group": "SiH₃", "length_ang": 2.357, "bond_order": 0.94, "charge": 0.33, "angle_from_the_leaving_atom": 91}, {"atoms": "Si2–O12", "group": "OH", "length_ang": 1.94, "bond_order": 0.36, "charge": -0.81, "hydrogen_bonds_accepted": 2, "angle_from_the_leaving_atom": 175}]}, {"point": "saddle 3", "what": "Between the two ends of its descents, Si2–Si5 breaks, H15 moves from O1 to Si5 and H33 moves from O13 to O1.", "unstable_mode_per_cm": "38i", "that_mode_mostly_changes": ["Si2–Si5", "Si5–H15"], "free_energy_at_25_C_kJ_per_mol": {"ωB97M-V": 125.2, "PBE0-D3(BJ)": 123.1, "r²SCAN-D4": 119.9, "LC-ωPBE-D3(BJ)": 137.1, "ωB97M-V in C-PCM": 135.6}, "energy_without_thermal_terms_by_ωB97M-V_kJ_per_mol": 69.4, "centre": "Si2", "centre's_charge": 1.01, "centre's_neighbours": [{"atoms": "Si2–Si5", "group": "SiH₃, which leaves", "length_ang": 3.652, "bond_order": 0.08, "charge": -0.23}, {"atoms": "Si2–O1", "group": "OH", "length_ang": 1.686, "bond_order": 0.68, "charge": -0.85, "hydrogen_bonds_accepted": 2, "angle_from_the_leaving_atom": 62}, {"atoms": "Si2–Si3", "group": "SiH₃", "length_ang": 2.358, "bond_order": 0.93, "charge": 0.35, "angle_from_the_leaving_atom": 83}, {"atoms": "Si2–Si4", "group": "SiH₃", "length_ang": 2.354, "bond_order": 0.94, "charge": 0.34, "angle_from_the_leaving_atom": 78}, {"atoms": "Si2–O12", "group": "OH", "length_ang": 1.699, "bond_order": 0.68, "charge": -0.83, "hydrogen_bonds_accepted": 2, "angle_from_the_leaving_atom": 160}], "other_changing_bonds": [{"atoms": "O1–H15", "length_ang": 1.034, "bond_order": 0.64}, {"atoms": "Si5–H15", "length_ang": 2.226, "bond_order": 0.2}], "other_imaginary_modes_counted_as_real_per_cm": ["21i"]}, "the products' complex"], "barrier_at_25_C_kJ_per_mol": {"ωB97M-V": 125.2, "PBE0-D3(BJ)": 123.1, "r²SCAN-D4": 119.9, "LC-ωPBE-D3(BJ)": 137.1, "ωB97M-V in C-PCM": 135.6}}, "net_reaction": {"about": "That bond's reaction with the neutral reagent, between separate molecules in the continuum with no explicit water, each at 1 mol/L but for water, which is pure. Against eight measured equilibria, ωB97M-V's net reactions are 28 kJ/mol (109%) too favourable for the four in which HF replaces a borate's OH, and 6 (47%) off on average for the rest.", "smiles": "O + O[Si]([SiH3])([SiH3])[SiH3] >> O[Si](O)([SiH3])[SiH3] + [SiH4]", "free_energy_at_25_C_kJ_per_mol": {"ωB97M-V": -99.7, "PBE0-D3(BJ)": -76.8, "r²SCAN-D4": -91.1, "LC-ωPBE-D3(BJ)": -84.8, "CCSD(T)": -93.1, "ωB97M-V in C-PCM": -104.0}, "energy_without_thermal_terms_by_ωB97M-V_kJ_per_mol": -84.3}, "other_saddles_or_held_points": {"about": "These are the structures' own B3LYP-D4 energies, with no thermal terms, above the reactants' complex. None is on the paths above.", "list": [{"between": ["an adduct", "a side reaction's product"], "is_a_saddle": true, "energy_kJ_per_mol": 71.6, "changing_bonds_ang": ["O–Si 2.65", "O–H 1.20", "O–H 1.21"]}, {"between": ["the reactants' complex", "an adduct"], "is_a_saddle": true, "energy_kJ_per_mol": 80.1, "changing_bonds_ang": ["O–H 1.23", "Si–O 2.65", "O–H 1.52", "O–H 1.02", "O–H 1.19"]}, {"between": ["the reactants' complex", "an intermediate with the bond broken and a new group on the centre"], "is_a_saddle": true, "energy_kJ_per_mol": 123.2, "changing_bonds_ang": ["Si–Si 3.61", "O–H 1.48", "O–H 1.04"]}, {"between": ["the products' complex", "an intermediate with the bond broken and a new group on the centre"], "is_a_saddle": true, "energy_kJ_per_mol": 126.7, "changing_bonds_ang": ["O–H 1.04", "O–H 2.21", "O–H 1.47", "O–H 1.04"]}]}, "starts_in_the_search": 8785, "doubts": ["Some of these results are doubtful; see the notes after them."], "series": ["Si–SiH₃, with OH or SiH₃ on the centre, in which what changes is the number of SiH₃ groups on the centre", "Si(OH)–SiH₃, with SiH₃ or GeH₃ on the centre, in which what changes is the number of GeH₃ groups on the centre", "M(OH) with three M′H₃ groups, one of which leaves, in which what changes is the elements M and M′", "Si(SiH₃)(OH)R–SiH₃, in which what changes is the group R on the centre", "Si(SiH₃)₂(OH)–SiH₃ with each etchant"], "structures_ang": {"the separate cluster": ["O 1.769 0.957 -0.796", "Si 0.400 0.199 -0.180", "Si 0.738 -2.098 -0.523", "Si 0.139 0.630 2.121", "Si -1.545 0.896 -1.312", "H 1.812 1.925 -0.749", "H 1.955 -2.570 0.191", "H -0.440 -2.839 0.001", "H 0.890 -2.403 -1.970", "H 1.317 0.153 2.893", "H -0.026 2.088 2.373", "H -1.073 -0.075 2.619", "H -1.761 2.358 -1.143", "H -2.724 0.178 -0.758", "H -1.449 0.602 -2.767"], "the reactants' complex": ["O -0.588 -0.946 -0.658", "Si 0.764 -0.788 -1.646", "Si 2.312 -2.500 -1.190", "Si 1.826 1.292 -1.344", "Si 0.036 -0.932 -3.877", "O -0.380 -2.454 1.487", "O 0.081 1.619 1.699", "P -1.486 1.603 1.662", "O -1.922 1.081 0.241", "O -1.924 3.105 1.677", "O -2.111 0.865 2.793", "O 1.342 -0.524 2.342", "O -1.033 4.589 -0.268", "O -2.573 -1.797 2.853", "H -0.526 -1.576 0.119", "H 1.680 -3.841 -1.307", "H 2.872 -2.359 0.180", "H 3.427 -2.408 -2.170", "H 2.571 1.375 -0.063", "H 2.799 1.457 -2.460", "H 0.852 2.412 -1.413", "H -0.600 -2.250 -4.145", "H -0.956 0.136 -4.176", "H 1.197 -0.768 -4.792", "H 0.803 -1.304 2.059", "H -0.224 -3.409 1.434", "H 0.565 0.749 1.946", "H -1.411 0.282 -0.118", "H -1.567 3.684 0.923", "H 2.169 -0.587 1.839", "H -1.224 -2.320 2.006", "H -0.411 5.265 0.050", "H -0.507 4.036 -0.870", "H -2.457 -0.813 2.818", "H -3.395 -1.974 2.371"], "saddle 1": ["O -0.378 0.128 -0.759", "Si 1.286 -0.001 -0.553", "Si 2.017 -2.219 -0.877", "Si 2.457 1.633 -1.779", "Si 0.035 -0.310 -3.930", "O 0.479 -1.498 3.003", "O -0.255 2.138 2.270", "P -1.780 2.084 1.899", "O -1.894 1.938 0.345", "O -2.337 3.517 2.235", "O -2.565 1.090 2.679", "O 1.370 0.378 1.104", "O -2.107 -1.897 0.049", "O -2.038 -1.425 2.552", "H -0.491 0.046 -1.780", "H 0.861 -3.152 -0.889", "H 2.930 -2.612 0.232", "H 2.756 -2.340 -2.158", "H 3.612 2.126 -0.975", "H 2.983 1.072 -3.048", "H 1.570 2.789 -2.076", "H -1.130 -0.950 -4.672", "H 0.270 0.874 -4.854", "H 1.143 -1.215 -4.440", "H 0.840 -0.874 2.334", "H 0.882 -2.356 2.798", "H 0.352 1.466 1.840", "H -1.312 1.236 -0.100", "H -1.901 4.262 1.782", "H 2.254 0.563 1.463", "H -1.034 -1.500 2.767", "H -2.971 -1.716 -0.354", "H -1.507 -1.192 -0.290", "H -2.271 -0.436 2.635", "H -2.125 -1.651 1.548"], "the products' complex": ["O -0.165 0.784 -1.095", "Si 1.482 0.772 -0.968", "Si 2.388 -1.406 -1.008", "Si 2.283 2.206 -2.654", "Si -1.257 -1.554 -3.085", "O -0.914 -2.916 1.486", "O 0.104 1.008 2.602", "P -1.378 0.663 2.180", "O -1.406 -0.258 0.996", "O -2.153 1.999 1.934", "O -2.047 0.114 3.469", "O 1.769 1.426 0.559", "O -1.609 3.048 -0.368", "O -1.402 -2.275 4.073", "H -0.186 -0.809 -3.788", "H 1.701 -2.282 -0.022", "H 3.830 -1.332 -0.649", "H 2.270 -2.012 -2.359", "H 3.752 2.384 -2.514", "H 1.998 1.627 -3.993", "H 1.623 3.534 -2.549", "H -0.725 -2.148 -1.836", "H -2.389 -0.649 -2.773", "H -1.742 -2.647 -3.966", "H -1.050 -1.977 1.212", "H 0.006 -3.113 1.250", "H 0.743 1.170 1.847", "H -0.674 0.296 -0.388", "H -1.950 2.454 1.040", "H 2.682 1.518 0.875", "H -1.771 -0.844 3.752", "H -1.027 3.820 -0.289", "H -1.049 2.341 -0.765", "H -1.143 -2.629 3.180", "H -0.597 -2.314 4.614"], "saddle 2": ["O -1.032 -0.208 -0.877", "Si 0.617 -0.319 -1.420", "Si 1.744 -2.375 -1.636", "Si 1.838 1.653 -1.832", "Si -0.122 -0.360 -3.790", "O 0.330 -2.112 2.177", "O -0.139 1.513 1.866", "P -1.586 1.141 2.316", "O -2.015 -0.140 1.511", "O -2.503 2.345 1.882", "O -1.732 0.890 3.779", "O 0.983 -0.222 0.459", "O -2.132 2.517 -0.726", "O -0.302 -1.229 4.344", "H -1.693 -0.508 -1.519", "H 0.753 -3.480 -1.795", "H 2.625 -2.750 -0.492", "H 2.585 -2.371 -2.865", "H 2.928 1.954 -0.857", "H 2.447 1.633 -3.192", "H 0.896 2.810 -1.793", "H -1.236 -1.317 -4.108", "H -0.631 0.963 -4.283", "H 0.976 -0.718 -4.742", "H 1.110 -2.685 2.259", "H 0.568 -1.395 1.502", "H 0.367 0.806 1.273", "H -1.649 -0.209 0.566", "H -2.418 2.528 0.890", "H 1.938 -0.152 0.614", "H -0.866 -0.396 4.204", "H -1.436 3.149 -0.966", "H -1.732 1.637 -0.884", "H 0.033 -1.640 3.291", "H 0.486 -0.956 4.844"], "intermediate 1": ["O -0.775 -0.604 -0.604", "Si 0.784 -0.295 -1.321", "Si 1.496 1.918 -1.707", "Si 2.293 -2.072 -1.672", "Si -0.106 -0.528 -3.620", "O -0.996 -3.105 0.643", "O 0.170 1.559 2.053", "P -1.119 0.886 2.653", "O -2.032 0.502 1.426", "O -1.883 1.992 3.432", "O -0.810 -0.277 3.539", "O 1.329 -0.182 0.537", "O -2.653 4.074 2.125", "O 0.680 -1.962 2.212", "H -1.491 -0.629 -1.257", "H 1.944 2.108 -3.114", "H 2.591 2.396 -0.815", "H 0.335 2.830 -1.492", "H 3.509 -2.050 -0.808", "H 1.582 -3.352 -1.385", "H 2.749 -2.136 -3.089", "H -0.625 -1.895 -3.959", "H -1.233 0.392 -3.991", "H 0.961 -0.260 -4.633", "H -0.600 -3.794 0.087", "H -1.012 -2.296 0.082", "H 0.690 0.923 1.436", "H -1.535 0.074 0.658", "H -2.183 2.810 2.897", "H 2.285 -0.029 0.598", "H 1.031 -1.271 1.505", "H -2.020 4.304 1.424", "H -3.488 3.906 1.659", "H 0.104 -1.395 2.829", "H 0.029 -2.541 1.672"], "saddle 3": ["O -0.591 0.155 -0.830", "Si 1.080 -0.054 -0.918", "Si 1.658 -2.341 -0.918", "Si 2.001 1.244 -2.652", "Si -0.935 -1.044 -3.798", "O 0.767 3.380 0.676", "O -0.040 0.250 2.795", "P -1.590 0.128 2.524", "O -1.771 -0.895 1.336", "O -2.250 1.441 2.263", "O -2.177 -0.559 3.781", "O 1.486 0.631 0.583", "O -1.528 2.489 0.039", "O -1.165 -2.779 4.556", "H -0.932 -0.192 -1.742", "H 0.495 -3.162 -0.494", "H 2.774 -2.570 0.042", "H 2.102 -2.772 -2.266", "H 3.335 1.760 -2.238", "H 2.172 0.436 -3.885", "H 1.116 2.403 -2.939", "H -2.217 -1.793 -4.133", "H -0.924 -0.080 -4.975", "H 0.060 -2.058 -4.335", "H 1.200 2.499 0.706", "H 1.229 3.872 -0.022", "H 0.534 0.425 1.997", "H -1.404 -0.572 0.462", "H -1.889 2.147 0.939", "H 2.409 0.540 0.874", "H -1.754 -1.446 4.078", "H -0.634 2.961 0.266", "H -1.242 1.646 -0.432", "H -1.133 -3.418 3.826", "H -0.241 -2.672 4.835"]}, "notes_on_the_results": {"doubts": ["For the reactants' complex: a further imaginary mode of 130i cm⁻¹ remained, though it was pushed along that mode and relaxed again."]}, "run_times": ["search by a learned potential (OrbMol-v2) plus a model of solvation (35 atoms): 1,042 s on 32 vCPUs (Intel Xeon).", "convergence of saddles, with the descents to their ends, by B3LYP-D4 in C-PCM water, in PySCF, 10 runs (35 atoms): 116 to 2,729 s each on 16 vCPUs (AMD EPYC, Intel Xeon).", "relaxation of the lowest candidates by B3LYP-D4 in C-PCM water, in PySCF, 4 runs (35 atoms): 195 to 988 s each on 16 vCPUs (AMD EPYC, Intel Xeon).", "vibrations by B3LYP-D4 in C-PCM water, in PySCF, 6 runs (35 atoms): 1,169 to 2,615 s each on 32 vCPUs (AMD EPYC, Intel Xeon).", "def2-TZVPD single points in PySCF, in four functionals in SMD water, and in ωB97M-V also in C-PCM and a vacuum, 9 runs (35 atoms): 966 to 1,670 s each on 8 vCPUs (AMD EPYC, Intel Xeon).", "search by a learned potential (OrbMol-v2) plus a model of solvation, 3 runs (13 to 20 atoms): 21 to 636 s each on 16 vCPUs (AMD EPYC, Intel Xeon).", "relaxation of the lowest candidates by B3LYP-D4 in C-PCM water, in PySCF, 4 runs (3 to 15 atoms): 15 to 83 s each on 4 vCPUs (AMD EPYC).", "vibrations by B3LYP-D4 in C-PCM water, in PySCF, 2 runs (15 to 20 atoms): 125 to 343 s each on 16 vCPUs (AMD EPYC).", "relaxation of the lowest candidates by B3LYP-D4 in C-PCM water, in PySCF (20 atoms): 182 s on 8 vCPUs (AMD EPYC).", "search by a learned potential (OrbMol-v2) plus a model of solvation, 2 runs (3 to 5 atoms): 10 to 16 s each on 4 vCPUs (AMD EPYC).", "vibrations by B3LYP-D4 in C-PCM water, in PySCF, 3 runs (3 to 13 atoms): 7 to 368 s each on 4 vCPUs (AMD EPYC).", "def2-TZVPD single points in PySCF, in four functionals in SMD water, and in ωB97M-V also in C-PCM and a vacuum, 5 runs (3 to 20 atoms): 18 to 464 s each on 4 vCPUs (AMD EPYC, Intel Xeon)."]}